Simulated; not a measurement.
{"formula": "Li2TaNbO6", "space_group": "R3", "property": "point defect", "of": {"defect": "Ti on Ta's site"}, "method": {"name": "r²SCAN supercell at one k-point, searched from several starting structures in PBEsol, relaxed in VASP, given its energies by single points in our DFT code, corrected for its size, and set against HSE06's band edges, with VASP's changes of energy in a larger supercell of 190 atoms", "program": "VASP 6.6.1 for the supercells' structures, with our DFT code for their energies, our DFT code for the band edges and the permittivity, and pydefect 0.10.1 for the correction", "known_error": "Twenty-four acceptors' levels were 0.26 eV from measured ones on average, and mostly too deep; formation energies were 0.5 eV off for Schottky and Frenkel pairs, nearly all in halides, and a like calculation of neutral oxygen vacancies was 0.8 eV off; those tests had no larger supercell, with which 21 acceptors' error fell from 0.22 to 0.16 eV. All those tests but the oxygen vacancies' had VASP's energies for the supercells, and not our DFT code's. The cells weren't relaxed again in our DFT code, which would usually change the energies only slightly. A capture's relaxation and emission peak are more sensitive to that."}, "notes": ["Charges from +3 to −1 were calculated, in a supercell of 80 atoms whose images lie 10.3 Å apart. There, at one mean-value k-point, away from Γ, VASP relaxed 30 defect structures with PBEsol, and then, with r²SCAN, the best at each charge that the defect held. A relaxation stops, often at its first step in the second functional, once it is predicted to gain under 4 meV more in the first or 8 meV in the second, and that gain is counted. One that runs out of steps may have up to 50 meV left. The size correction (after Kumagai and Oba) uses a static permittivity of 29 to 41 by axis.", "Where Ti has a partly filled d or f shell, its levels are less sure, since r²SCAN misplaces such a shell.", "The remaining notes are on the crystal's structure and ground state.", "In a wide-gap oxide of Ti, V, Nb, Ta, Mo or W, the gap in r²SCAN is typically 0 to 15% below the measured edge of absorption, by our tests."], "caution": "Some of these results are doubtful; see the notes after them.", "structure": {"cell": {"a": 5.136, "c": 13.84}, "sites": [["Li", "3a", 0, 0, 0], ["Li", "3a", 0, 0, 0.4965], ["Ta", "3a", 0, 0, 0.7152], ["Nb", "3a", 0, 0, 0.2159], ["O", "9b", 0.0456, 0.3437, 0.7814], ["O", "9b", 0.0466, 0.7029, 0.2817]], "relaxed_in": "r²SCAN", "starting_structure": "an ordered model of a disordered alloy, made by putting other elements into a structure from the Materials Project or the Crystallography Open Database and relaxing it with the learned potential PET-OMat"}, "values": {"host_band_gap_eV": 5.1, "stable_charges": null, "transition_levels": [{"charges": "+3/+2", "above_valence_band_eV": 1.07, "below_conduction_band_eV": 4.03}, {"charges": "+2/+1", "above_valence_band_eV": null, "below_conduction_band_eV": null}, {"charges": "+1/-1", "above_valence_band_eV": null, "below_conduction_band_eV": null}], "formation_energy_with_fermi_level_at_valence_band_top_eV": {"+3": -1.89, "+2": -0.82, "+1": null, "0": 1.98, "-1": 2.99}, "formation_energy_with_fermi_level_in_mid_gap_eV": 0.44, "growth_for_these_energies": {"favours_the_defect": "most", "chemical_potentials_from_elements_at_0_K_eV": {"Ti": -7.78, "Ta": -8.36}, "in_equilibrium_with": ["O₂ gas at 1000 K and 1 bar", "solid LiNbO₃ from the Materials Project", "solid TiO₂ from the Materials Project", "solid Li₂TiO₃ from the Materials Project"]}, "unpaired_electrons": {"+3": 0, "+2": 1, "+1": 0, "-1": 0}, "capture_of_a_carrier": {"charge_before": 0, "captures": "electron", "zero_phonon_line_eV": 4.08, "relaxation_energy_eV": 1.24, "mean_phonon_energy_meV": 59, "huang_rhys_factor": 21.0, "classical_barrier_to_nonradiative_capture_eV": 1.63, "emission_peak_if_radiative_eV": 2.84, "emission_width_at_300_K_eV": 0.71}}, "ground_state": {"method": "r²SCAN", "program": "our DFT code", "energy_above_hull_meV_per_atom": 2, "magnetic_order": "none"}, "notes_on_the_results": {"notes": ["Aligned by the mean electrostatic potential, HSE06's valence-band top lies 0.72 eV below r²SCAN's, and its conduction-band bottom 0.34 eV above r²SCAN's, whose gap is 4.03 eV with the supercell's settings. These values leave out spin–orbit coupling, which narrows the ground state's gap by 0.07 eV. Unless it is said below, a deep level stays put while those edges move, so its depth changes by that edge's shift.", "The formation energies and levels are from single points in our DFT code with r²SCAN, at the same k-point, on the structures that VASP relaxed: the perfect cell's and the defect's at charges of +3, +2, +1, 0 and −1. The elements' energies are our DFT code's too, as the chemical potentials are. The structures, the spins, the orbitals that decide which states count, the changes in the larger supercell and the relaxation that follows a capture are VASP's. So are r²SCAN's own gap and band edges above, and the energy by which the perfect crystal traps a carrier, which therefore compares only roughly with the energies here.", "With r²SCAN, VASP also relaxed the states that are stable or nearly so in a larger supercell, of 190 atoms whose images lie 13.7 Å apart, and corrected them likewise. That changed their energies by +0.14 eV at +3, +0.04 eV at +2, +0.04 eV at +1, −0.02 eV at 0 and +0.01 eV at −1. The results include those changes, while the structures, the relaxation that follows a capture and any other state's energy are the first cell's. Counting from the valence-band top, the first cell alone gave (+3/+2) at 1.17 eV; (+2/−1) at 1.28 eV. Not all of that is settled. A still larger cell might move (+3/+2) by up to as much again, either way.", "At a charge of −1, it has 6 O at 1.85 to 2.11 Å, where Ta had 6 O at 1.90 to 2.10 Å. At a charge of +2, with one unpaired electron and 83% of the atoms' spin on two O, it has 6 O at 1.80 to 2.17 Å, where Ta had 6 O at 1.90 to 2.10 Å, and lies 0.4 Å off the site, and one O atom has moved 1.1 Å off its site. At a charge of +3, it has 5 O at 1.77 to 2.04 Å, where Ta had 6 O at 1.90 to 2.10 Å (of which 1 O is now 2.37 Å away), and lies 0.6 Å off the site, and one O atom has moved 1.5 Å off its site.", "These energies put the crystal 2 meV per atom above its competing phases of other formulas, which is within the functional's error, so it is taken as level with them, which narrows the chemical potentials' range or fixes them.", "At a charge of 0 the defect can capture an electron from the conduction-band bottom, which frees 4.08 eV. The atoms then move, by 2.1 amu^½ Å in mass-weighted distance, and give 1.24 eV to phonons, so the emission peaks at 2.84 eV. Of that relaxation, 0.38 eV is the correction for the cell's size, mostly for the ions' polarisation beyond it. The motion and its forces are only those within the cell. By the forces that set off that motion, the phonons' mean energy is 59 meV, and so the Huang–Rhys factor is 21. That makes the band 0.64 eV wide at half its height in the cold, and 0.71 eV at 300 K. The two states' parabolas cross 1.6 eV up, which is the classical barrier to capture without light. Any error in HSE06's gap passes into these energies. This capture is at the level (0/−1), 1.02 eV above the valence-band top and 4.08 eV below the conduction-band bottom. That isn't among the levels above, since the state at a charge of 0 misses being stable by 0.26 eV where it comes nearest. In that state, with one unpaired electron and 65% of the atoms' spin on one O, it has 6 O at 1.85 to 2.08 Å, where Ta had 6 O at 1.90 to 2.10 Å. Stiff modes rule the phonons' mean energy, so the Huang–Rhys factor is a lower bound. The electron is taken from its band's edge, though by this method it first traps itself in this crystal, by 0.50 eV, which would lower the zero-phonon line by as much. In our tests in GaN, this method's emission peaks were 0.15 to 0.9 eV too low.", "The closed shell at a charge of +1 came out unstable beside a stable open one, from whose structure it wasn't started. So a lower form or spin of it may have been missed, and its energy and levels aren't settled.", "These numbers aren't settled, and are only for information. The charges that came out stable are +3, +2 and −1. With the Fermi level at the valence-band top, the formation energy came out at 0.56 eV at a charge of +1. Counted from the valence-band top, the runs put the level (+2/−1) at 1.27 eV.", "O₂ is taken as no richer than at 1000 K and 1 bar, and all else is at 0 K. With the Fermi level less than 0.63 eV above the valence-band top, or less than 2.11 eV below the conduction-band bottom, its energy is below zero, so it would form until it had pushed the Fermi level back.", "Its structure at a charge of +1 isn't described here, and may differ by bonds that are broken or made. This Ti has no valence electron left to give once the defect's charge is −1, so at +3 the further holes are on the host's atoms, some of which may have formed a new bond. Only the nearest neighbours are listed, so longer bonds may be left out. In such a compound of Nb and Ta, HSE06's gap may be too wide as well as too narrow, and the levels' depths err with it. The edges' error also passes into the formation energies of charged states, and of those with a shallow or localised carrier."]}, "run_times": {"this_property": ["Our DFT code, r²SCAN single point, 7 runs: from 5 s (10 atoms, 98 k-points) to 48 s (80 atoms, 1 k-point, spin-polarised) on 4 vCPUs, summing to 3.0 min.", "Our DFT code, HSE06 single point with band energies (10 atoms, 4×4×4 k-mesh, bands at 6 k-points): 18 s on 16 vCPUs (AMD EPYC).", "Our DFT code, r²SCAN single point with band energies (10 atoms, 6×6×6 k-mesh, bands at 4 k-points): 12 s on 4 vCPUs (Intel Xeon Platinum 8488C).", "Our DFT code, r²SCAN DFPT Γ-point phonons, permittivity and Born charges with their ground state (10 atoms, 98 k-points, further k-points of its own for the field's response): 14 s on 16 vCPUs (AMD EPYC).", "pydefect, finite-size charge corrections, 36 runs: 2 to 4 s each on 4 vCPUs, summing to 80 s.", "Its runs, timed or not, include those on the perfect crystal, and any on an element, but not those behind its hull of competing phases."]}}